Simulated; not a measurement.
{"step": "CH3CH* + O* → CH3C* + OH*", "face": "W(110)", "about": "Part of a network of reactions for the thermal atomic layer deposition of W on itself. The slab was cut from the crystal at rev-vdW-DF2's lattice (a = 3.172 Å), and is 6.7 Å thick, with its lowest 50% of atoms held. In rev-vdW-DF2's tests of this slab with Cl, CO and an adatom, a finer k-mesh than the energies' moved an energy of adsorption by up to 0.04 eV (2.1%), a wider cell (where the site was the same) by 0.010 eV (0.5%), and more held layers by 0.02 eV (0.8%), where the percentages are of those energies' mean size.", "method": "Plane-wave PAW DFT in our DFT code. rev-vdW-DF2 made the structures and vibrations, from starts that learned potentials proposed, and r²SCAN+rVV10, optB88-vdW and RPBE are single points on those structures. optB88-vdW is close kin to rev-vdW-DF2, so their agreement shows little, and RPBE has no dispersion, so it binds large fragments too weakly. A star marks what is adsorbed. Each fragment is alone in its cell on a clean face, where a film that grows is crowded and rough. Energies are electronic, with no zero-point energy unless they say so. The slab is W64, with its lowest 32 atoms held, in a cell of 1.14 nm² by 22.5 Å, with a dipole correction. Its k-mesh is 3×3 for structures and 3×3 for energies, which are extrapolated from a Gaussian smearing of 0.2 eV. Each energy had a search for lower electronic states. rev-vdW-DF2's also tested for a magnet, and the other methods have spin only where it found one. Wavenumbers are with the slab held still, so by the reduced mass the stretch of a bond to one of its atoms is too low, by up to about half where that atom is much the lighter. Reactants and products are each at their lowest found, and apart, from runs that aren't among those timed here. Atoms count as bonded within 1.22 times the sum of their covalent radii plus 0.1 Å, and hollows of different stacking aren't told apart.", "search": "The learned potential PET-MAD began 18 scans and 40 guesses with the bonds half made, and refined the lowest, which it also tried at 24 other places. Another learned potential climbed from 32 copies of the lowest tops. DFT tried 4 of the lowest paths, and a lower one may exist. Moves between sites and conformers are taken to be faster than the step. One calculator jumped between all these structures, which is the likely cause of any warning on its trajectory's energy.", "known_errors": ["Against 15 barriers of small molecules on Ru, Rh, Ir and NiAl, derived from measurements (three are those of functionals that match molecular beams, one of them RPBE), the mean absolute error was 0.41 eV (46% of the mean size) in rev-vdW-DF2, 0.50 (55%) in r²SCAN+rVV10, 0.35 (39%) in optB88-vdW and 0.16 (18%) in RPBE. On average rev-vdW-DF2 put the 7 from the gas 0.56 eV (77%) too low, the 5 splittings on the surface 0.29 eV (31%) too low and the 3 recombinations 0.28 eV (22%) too high. In rev-vdW-DF2, 29 differences between them of over 0.2 eV (0.87 on average) were 58% off, and 86% had the right sign. So rev-vdW-DF2 missed our pass mark (0.2 eV and 25%, with differences under 50% off and 85% right in sign). RPBE met it. Trends between faces are barely tested. No measured case had a halogen, a precursor or a large ligand, or was on Mo or a silicide.", "A random 162 steps were searched again on PET-MAD alone, about three times as hard and from another seed. In rev-vdW-DF2 its top was over 0.1 eV lower (about 14% of a typical barrier) in 24, and that much higher in 11. Only 10 of the lower ones were converged saddles that lead to the products, and those were at most 0.5 eV lower.", "As a test of the program alone, VASP made r²SCAN+rVV10 single points on the same structures for 1099 steps of smaller fragments without spin. Its barriers differed from our DFT code's by a mean 0.004 eV (0.6% of their mean size), and by at most 0.03."], "outcome": "The top is a saddle that was converged on DFT's forces, with a negative curvature along its mode. DFT relaxations from its two sides gave the structures before and after it. Those could stop at 0.05 eV/Å, so either may be a shelf and no true minimum.", "top_above_the_reactants_eV": {"rev-vdW-DF2": 1.18, "r²SCAN+rVV10": 1.24, "optB88-vdW": 1.22, "RPBE": 1.2, "range": "0.06 eV, 5% of their mean size (0.06 eV without RPBE)"}, "reaction_energy_eV": {"rev-vdW-DF2": 0.35, "r²SCAN+rVV10": 0.34, "optB88-vdW": 0.31, "RPBE": 0.23, "range": "0.12 eV, 39% of their mean size (0.04 eV without RPBE)", "signs": "agree"}, "rates": {"about": "By transition-state theory, at kT/h over the highest in free energy of the top and the two sides, with no tunnelling, diffusion or count of equivalent paths. Where two fragments meet, a constant is per site, and is to be multiplied by both coverages. The adsorbate's atoms vibrate harmonically on a rigid slab, with imaginary modes and those under 50 cm⁻¹ raised to that, which understates the entropy of what is loosely bound.", "°C": [200, 300, 400], "forward": {"rev-vdW-DF2_zero_point_change_to_the_top_eV": -0.11, "rev-vdW-DF2_prefactor_over_the_top_at_300_°C_per_s": "1.0e+13", "log10_rate_constant_per_s": {"rev-vdW-DF2": [1.6, 3.6, 5.1], "r²SCAN+rVV10": [0.9, 3.0, 4.6], "optB88-vdW": [1.2, 3.3, 4.8], "RPBE": [1.4, 3.5, 4.9], "range": [0.7, 0.6, 0.5], "range_without_RPBE": [0.7, 0.6, 0.5]}}, "backward": {"rev-vdW-DF2_zero_point_change_to_the_top_eV": -0.15, "rev-vdW-DF2_prefactor_over_the_top_at_300_°C_per_s": "5.2e+11", "log10_rate_constant_per_s": {"rev-vdW-DF2": [4.5, 5.8, 6.6], "r²SCAN+rVV10": [3.7, 5.1, 6.1], "optB88-vdW": [3.7, 5.1, 6.1], "RPBE": [3.0, 4.5, 5.6], "range": [1.5, 1.3, 1.0], "range_without_RPBE": [0.8, 0.7, 0.5]}}}, "in_rev-vdW-DF2": {"apart": {"CH3CH*": "C to 3 W; H to 1 W (×2); C to 1 W", "O*": "O to 3 W", "CH3C*": "C to 4 W", "OH*": "O to 3 W"}, "along_the_path": {"before": {"eV_against_the_top_on_the_structures_mesh": -1.02, "parting_C1–H2_Å": 1.13, "forming_H2–O7_Å": 2.14, "bonded": "C to 3 W; H to 1 W (×2); C to 1 W; O to 3 W"}, "top": {"eV_against_the_top_on_the_structures_mesh": 0.0, "parting_C1–H2_Å": 1.57, "forming_H2–O7_Å": 1.21, "bonded": "C to 3 W; H to 1 W (×2); C to 1 W; O to 3 W"}, "after": {"eV_against_the_top_on_the_structures_mesh": -0.71, "parting_C1–H2_Å": 3.54, "forming_H2–O7_Å": 0.98, "bonded": "C to 4 W; O to 2 W"}}, "at_the_top": {"bonds_to_the_slab_Å": {"C1–W(s)": [2.1, 2.16, 2.24], "H2–W(s)": [2.03], "C3–W(s)": [2.58], "H4–W(s)": [2.1], "O7–W(s)": [2.11, 2.12, 2.29]}, "own_bonds_Å": {"C1–C3": 1.5, "C3–H4": 1.17, "C3–H5": 1.1, "C3–H6": 1.1, "H2–O7": 1.21}, "bader_charge_e": -1.71, "bader_charges_e": {"C1": -1.0, "H2": 0.43, "C3": -0.02, "H4": -0.06, "H5": 0.04, "H6": 0.04, "O7": -1.14}, "work_function_eV": {"clean": 5.02, "with_it": 4.62}, "d_band_centre_of_the_bonded_atoms_when_clean_eV": 0.0, "largest_move_of_a_slab_atom_Å": 0.11, "wavenumbers_cm-1": "1397i 167 190 279 300 322 389 417 465 492 835 971 978 1086 1282 1389 1421 1488 2264 2937 3003", "structure_Å": "C1 0.00 0.00 1.41; H2 0.54 -1.44 1.70; C3 0.12 0.99 2.53; H4 0.36 2.07 2.17; H5 -0.82 1.14 3.09; H6 0.95 0.78 3.21; O7 0.94 -2.54 1.39; W(s) -1.44 -0.72 0.06; W(s) 1.47 -0.78 0.03; W(s) 0.45 1.76 0.10; W(s) -0.48 -3.35 0.05; W(s) 2.34 -3.41 0.04"}}, "run_times": ["a search for a fragment's poses with the learned potential PET-MAD (70 atoms): 210 s on 16 vCPUs (Intel Xeon).", "a search for a step's saddles with the learned potential PET-MAD (71 atoms): 1,525 s on 16 vCPUs (Intel Xeon).", "rev-vdW-DF2 search for a saddle and its ends in our DFT code, with the learned potential PET-MAD choosing the steps, 2 runs (71 atoms): 1,385 to 2,173 s each on 16 vCPUs (Intel Xeon).", "rev-vdW-DF2 relaxation of a slab in our DFT code (64 atoms): 78 s on 16 vCPUs (Intel Xeon).", "rev-vdW-DF2 single point on a slab in our DFT code, with a search for lower electronic states, 3 runs (64 to 71 atoms): 35 to 426 s each on 16 vCPUs (AMD EPYC, Intel Xeon).", "r²SCAN+rVV10 single point on a slab in our DFT code, with a search for lower electronic states, 2 runs (64 to 71 atoms): 183 to 196 s each on 16 vCPUs (Intel Xeon).", "optB88-vdW single point on a slab in our DFT code, with a search for lower electronic states, 2 runs (64 to 71 atoms): 75 to 92 s each on 16 vCPUs (AMD EPYC, Intel Xeon).", "RPBE single point on a slab in our DFT code, with a search for lower electronic states, 2 runs (64 to 71 atoms): 36 to 39 s each on 16 vCPUs (AMD EPYC).", "searches for saddles and their ends with a learned potential, and not DFT (71 atoms): 19 s on one shared H100.", "rev-vdW-DF2 force constants of an adsorbate by finite differences in our DFT code, 2 runs (71 atoms): 427 to 1,208 s each on 16 vCPUs (AMD EPYC, Intel Xeon)."]}